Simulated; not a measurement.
{"formula": "Ba2Zn4InSn3", "space_group": "P-4m2", "property": "optical response and colour of a metal", "method": {"name": "r²SCAN", "program": "dft", "known_error": "In our tests on 21 metals, its reflectance near 633 nm missed the measured one by 4 percentage points in the median, but by 19 to 28 in copper, TiN and AuAl₂, and in an earlier test by 38 in VN."}, "notes": ["The spectrum is that of independent particles, without local fields or spin–orbit coupling. The free electrons' damping isn't calculated, but taken as 0.1 eV. The transitions between bands are smeared by 0.1 eV, and their lifetimes, which would smooth peaks and dips, are left out.", "A reflectance is a flat surface's at normal incidence, and the colour is that of its mirror reflection in daylight. They and ε are means over polarisations. The film is free-standing and has that mean ε, and the sunlight is AM1.5G. The sphere is far smaller than the wavelength, and a value for a range is a mean over photon energy.", "The lowest plasmon is taken as the first energy at which ε₁ rises through zero with an ε₂ under 2, or under 5 if that zero is sharp. The strongest peak of energy loss can lie far higher. Over 8 eV ε₁ often grazes zero, so the plasmon can be many eV wide, and another zero could have counted. Its energy hasn't been tested against measurement."], "values": {"unscreened_plasma_energy_of_free_electrons_eV": 3.96, "least_unscreened_plasma_energy_over_polarisations_eV": 1.66, "polarisation_of_plasmon_and_onset": "across c", "lowest_plasmon_eV": 11.19, "interband_onset_eV": null, "reflectance_percent": {"450 nm": 59, "550 nm": 54, "633 nm": 51, "650 nm": 51}, "permittivity_at_633_nm": {"ε1": 6.7, "ε2": 22}, "interband_ε2": {"0.5 eV": 42, "0.75 eV": 26, "1 eV": 17, "1.25 eV": 14, "1.5 eV": 17, "2 eV": 22, "3 eV": 18, "5 eV": 5.1}, "colour_CIELAB": {"L*": 78, "a*": 0, "b*": -4, "C*": 4}, "sunlight_absorbed_by_an_opaque_piece_percent": 43, "daylight_through_a_10_nm_film_percent": 19, "width_of_hyperbolic_range_eV": 0.0, "absorption_of_a_small_sphere_in_water_um2_per_um3": {"400 to 700 nm": 11, "700 to 1350 nm": 6.5}, "mean_interband_ε2_from_800_to_2500_nm": 21}, "structure": {"cell": {"a": 4.711, "c": 11.45}, "sites": [["Ba", "2g", 0, 0.5, 0.2412], ["Zn", "1a", 0, 0, 0], ["Zn", "1b", 0.5, 0.5, 0], ["Zn", "2g", 0, 0.5, 0.6366], ["In", "1c", 0.5, 0.5, 0.5], ["Sn", "1d", 0, 0, 0.5], ["Sn", "2g", 0, 0.5, 0.872]], "relaxed_in": "r²SCAN", "starting_structure": "a calculated one from the Alexandria database"}, "ground_state": {"method": "r²SCAN", "program": "dft", "energy_above_hull_meV_per_atom": 0, "magnetic_order": "none"}, "notes_on_the_results": {"notes": ["The free electrons' plasma energy is 3.96 eV (4.7 across c and 1.7 along c). The plasmon is given for light polarised across c, where the crystal conducts best. That polarisation's ε₁ first rises through zero at 1.42 eV, but with an ε₂ of 13 that is too damped to count as a plasmon. The lowest zero that is sharp, or has little loss, is the plasmon at 11.19 eV.", "Up to 8 eV, the mean ε₂ of the transitions between bands has a local peak of 24 at 2.4 eV. For light polarised across c, the ε₂ of the transitions between bands is already over 1 at 0.3 eV, the lowest energy that is looked at, so no onset is given. A clear window, in which it stays under 1 just above the plasmon, is looked for only where the plasmon lies under 5 eV.", "At 633 nm, depending on the polarisation, it reflects 50% across c and 54% along c, a contrast of 3 points by the unrounded values.", "Between 0.5 and 5 eV, a small sphere of it in water absorbs with its most prominent peak at 1.37 eV, where its cross-section for each volume is 8.7 μm² per μm³ and ε is −1.9 + 13i for the polarisation that absorbs most. By 5 eV that cross-section has risen further, to 98. The sphere's plasmon needs ε₁ near −3.5 and a small ε₂.", "From 0.3 eV, the lowest energy that is looked at, to 1.42 eV, ε₁ is negative for one polarisation and positive for another, and that is the widest of several such stretches. But to count as hyperbolic it has to be larger in size than ε₂ in both, and no such range is 0.05 eV wide. Within that stretch it comes nearest at 1.13 eV, where ε is −13 + 15i across c and 16 + 18i along c."]}, "run_times": {"this_property": ["r²SCAN single point with independent-particle optics (10 atoms, 256 k-points, 128-point k-mesh for the optics, 143 bands, k·p interpolation between the k-points): 1.7 min on 4 vCPUs (AMD EPYC)."]}}